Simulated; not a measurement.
{"formula": "MnCo4Ga5", "space_group": "P4/mmm", "property": "plasma frequency and Fermi velocity", "method": {"name": "r²SCAN", "program": "The DFT code and BoltzTraP2 26.3.1", "known_error": "In our tests on 28 metals, its plasma frequencies missed the measured ones by 13% in the median and were mostly too high, most of all in the magnets Fe and FeSn, at 1.7 and 2.6 times the measured."}, "notes": ["BoltzTraP2 interpolated the bands from 612 irreducible k-points. The sums over the Fermi surface are at 300 K, without spin–orbit coupling. The plasma frequency is Drude's, unscreened. All electrons are taken to have one mean free path λ, which isn't calculated. Correlations that make electrons heavier are left out.", "These are the figures of the magnetic order that is given, and can change much with that order.", "The remaining notes are on the crystal's structure and ground state.", "r²SCAN puts the magnetic metals Cr, Fe and Co too low in energy beside many of their compounds, so one that has been made can seem unstable, most of all where that element is among its competing phases.", "r²SCAN can give a metal moments that are too large, or that the real one lacks, and can choose the wrong order."], "structure": {"cell": {"a": 2.888, "c": 14.476}, "sites": [["Mn", "1a", 0, 0, 0], ["Co", "2g", 0, 0, 0.2092], ["Co", "2g", 0, 0, 0.4034], ["Ga", "1d", 0.5, 0.5, 0.5], ["Ga", "2h", 0.5, 0.5, 0.1142], ["Ga", "2h", 0.5, 0.5, 0.3069]], "relaxed_in": "r²SCAN", "starting_structure": "a calculated one from the Alexandria database"}, "values": {"plasma_frequency_eV": 3.92, "rms_fermi_velocity_1e5_m_per_s": 4.46, "resistivity_times_mean_free_path_1e-16_ohm_m2": 15.1, "lowest_plasma_frequency_eV": 2.37, "highest_plasma_frequency_eV": 4.5, "resistivity_times_mean_free_path_along_best_axis_1e-16_ohm_m2": 11.4, "resistivity_times_mean_free_path_along_worst_axis_1e-16_ohm_m2": 42.6}, "ground_state": {"method": "r²SCAN", "program": "dft", "energy_above_hull_meV_per_atom": 33, "magnetic_order": "antiferromagnetic"}, "notes_on_the_results": {"notes": ["The plasma frequency is 4.50 eV in the ab plane and 2.37 along c, with a root mean square of 3.92.", "The resistivity times λ is 11.4 × 10⁻¹⁶ Ω m² in the ab plane and 42.6 along c, with a harmonic mean of 15.1."]}, "run_times": {"this_property": ["r²SCAN single point with band energies, 8 runs (20 atoms, 392 k-points, spin-polarised): from 42 s (bands at 126 k-points) to 90 s (bands at 320 k-points) on 16 vCPUs (AMD EPYC), summing to 8.6 min.", "BoltzTraP2, band interpolation and Boltzmann transport, 4 runs (20 atoms, 30 bands): from 5 s (49 irreducible k-points) to 11 s (612 irreducible k-points) on 4 vCPUs (AMD EPYC), summing to 30 s.", "Together these used 2.3 vCPU-hours."]}}